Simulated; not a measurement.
{"formula": "CsPaSe2", "space_group": "P2_1/m", "property": "Bader charges", "method": {"name": "r²SCAN+rVV10, with Bader's analysis of the density", "program": "our DFT code", "known_error": "In our tests on over 100 crystals, our DFT code's and VASP's mean charges of an element differed by 0.01 e in the median, and by about 0.3 e at most, in perchlorates, where our DFT code's match a calculation with all the electrons."}, "notes": ["A Bader charge is not an oxidation state: in a salt it's usually smaller, and in an alloy it also counts how the atoms share the space.", "Our own script averages the atoms' charges, and gives any maximum of the density on a bond between two like atoms of a non-metal or metalloid to those atoms.", "Electrons between the atoms, as in an electride, count as an atom's unless the density has a maximum there.", "The values leave out spin–orbit coupling.", "The remaining notes are on the crystal's structure and ground state.", "Few compounds of Pa have been made, so a missing competing phase is likelier than usual.", "A partly filled 5f shell has several states in r²SCAN, and a calculation can end in one that is up to 0.1 eV per atom above the lowest, with another gap and another ranking of the magnetic orders. An order of the 5f electrons can distort a crystal far more here than it really does: in our tests it strained a cubic one by 3.5%.", "r²SCAN puts the filled 5f levels of protactinium too high and the empty ones too low, which can close a gap, and then makes its magnetic order unreliable.", "r²SCAN+rVV10 can give a metal moments that are too large, or that the real one lacks, and can choose the wrong order."], "caution": "The crystal's structure or ground state is in some doubt; see the notes after the results.", "structure": {"cell": {"a": 7.127, "b": 4.095, "c": 8.803, "beta": 90.4}, "sites": [["Cs", "2e", 0.2346, 0.25, 0.4903], ["Pa", "2e", 0.2783, 0.25, 0.9956], ["Se", "2e", 0.5874, 0.25, 0.2159], ["Se", "2e", 0.9187, 0.25, 0.8233]], "relaxed_in": "r²SCAN+rVV10", "starting_structure": "a calculated one, made by putting other elements into a structure from the Materials Project or the Crystallography Open Database and relaxing it with the learned potential PET-OMat"}, "values": {"mean_charges_e": {"Cs": 0.76, "Pa": 1.77, "Se": -1.26}, "mean_basin_volumes_Å3": {"Cs": 36.0, "Pa": 23.3, "Se": 34.6}}, "ground_state": {"method": "r²SCAN+rVV10", "program": "our DFT code", "energy_above_hull_meV_per_atom": 55, "magnetic_order": "ferromagnetic", "kind_of_order_is_decided_in_this_method": false}, "notes_on_the_results": {"notes": ["The remaining notes are on the crystal's structure and ground state.", "The crystal's relaxation began in space group P-3m1 with 4 atoms in the primitive cell, and didn't keep that symmetry.", "The ground state's moments on protactinium are the spins alone, without the orbital moments that spin–orbit coupling brings. The real moments on protactinium, and their order, may be quite different, or they may vanish.", "The magnetic order is undecided, since an order that lay near or below parallel spins in rougher runs has no final run on this structure."]}, "run_times": {"this_property": ["Our DFT code, r²SCAN+rVV10 single point with Bader charges (16 atoms, 180 k-points, spin-polarised): 4.2 min on 16 vCPUs (Intel Xeon)."]}}